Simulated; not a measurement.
{"formula": "CuN4S4Cl2", "space_group": "Pnma", "property": "refractive index and optical absorption", "method": {"name": "r²SCAN+rVV10 by independent particles, moved to HSE06's gap, without excitons, local fields, phonons or spin–orbit coupling", "program": "dft", "known_error": "We have no test on magnets, and in our tests on 54 other crystals with direct gaps over 1.2 eV, it missed the refractive index measured below the gap by 3% on average."}, "notes": ["The onsets share the error of HSE06's gap. In our tests on 44 magnetic insulators of 3d metals, HSE06 missed the measured gap, mostly an edge of absorption, by 0.7 eV on average, and was usually too wide.", "The remaining notes are on the crystal's structure and ground state.", "Without a U, the gap in r²SCAN+rVV10 of a compound with moments on an open d shell can be several times too narrow.", "r²SCAN+rVV10 can choose the wrong magnetic order, or give one to a crystal that really has none."], "caution": "Some of these results are doubtful; see the notes after them.", "values": {"refractive_index_at_long_wavelengths": 2.15, "electronic_permittivity": 4.63, "refractive_index_at_589_nm": 2.27, "refractive_index_at_589_nm_by_polarisation": {"along a": 2.11, "along b": 2.48, "along c": 2.21}, "birefringence_at_long_wavelengths": 0.276, "birefringence_at_589_nm": 0.371, "abbe_number": 11, "onset_of_direct_absorption_at_1_per_μm_eV": 2.96, "onset_above_band_gap_eV": 0.22, "onset_of_direct_absorption_at_10_per_μm_eV": 3.01, "direct_absorption_at_589_nm_per_μm": 0, "efficiency_of_an_ideal_solar_cell_0.5_μm_thick_by_direct_absorption_percent": 4.9}, "structure": {"cell": {"a": 18.743, "b": 6.557, "c": 6.478}, "sites": [["Cu", "4a", 0, 0, 0], ["N", "8d", 0.1273, 0.0543, 0.1262], ["N", "8d", 0.2142, 0.0535, 0.4347], ["S", "4c", 0.1695, 0.25, 0.0291], ["S", "4c", 0.256, 0.25, 0.3427], ["S", "8d", 0.1302, 0.0467, 0.3774], ["Cl", "4c", 0.0152, 0.25, 0.7591], ["Cl", "4c", 0.4623, 0.25, 0.2791]], "relaxed_in": "r²SCAN+rVV10", "starting_structure": "a measured one from the Crystallography Open Database"}, "ground_state": {"method": "r²SCAN+rVV10", "program": "dft", "energy_above_hull_meV_per_atom": 410, "magnetic_order": "antiferromagnetic"}, "notes_on_the_results": {"notes": ["Every transition is moved up by 1.65 eV, which makes the least direct gap 2.76 eV, as in HSE06. That is also its band gap, to within 0.02 eV.", "The transition across r²SCAN+rVV10's least direct gap is forbidden or nearly so: its Kane energy 2|p|²/m is under 0.01 eV. The first transition at that point whose mean Kane energy is 1 eV or more lies 1.60 eV higher.", "Some polarisation reaches 1 per μm at 2.94 eV, and at 3.33 eV all of them do, a spread of 0.39 eV. By axis, it is first reached at 3.33 eV along a, 2.94 eV along b and 3.00 eV along c. In between, the strongest absorption falls back to 1.0 per μm, at 3.24 eV.", "Up to 10 eV, the mean ε₂, smoothed by 0.1 eV, has peaks of 2.1 at 3.1 eV and 8.4 at 4.8 eV.", "Sunlight (AM1.5G) offers 3.6 mA/cm² above the band gap of 2.74 eV, of which a film 500 nm thick on a mirror, with no reflection at its front, absorbs 2.2. With only the radiative loss of a perfect absorber with that gap, a film's efficiency would be 4.9%. That is as uncertain as the absorption near the edge.", "The shift exceeds the gap that it corrects, so the strength of the absorption near the edge is uncertain. Where that absorption is strong, the index is uncertain too, even at long wavelengths. In a magnet one shift for all transitions is crude, and those within an ion's own shell, which colour many such crystals, are missing. Its magnetic order, with its orbitals, has less symmetry than the given structure, and so adds to any difference between polarisations. Domains, or warmth, would average that part out. Local fields would lower the index and the absorption most for light polarised perpendicular to its chains."]}, "run_times": {"this_property": ["HSE06 single point with band energies (88 atoms, 4 k-points, bands at 1 k-point, spin-polarised): 56 s on 32 vCPUs (AMD EPYC).", "r²SCAN+rVV10 single point with independent-particle optics (88 atoms, 32 k-points, 620 bands, k·p interpolation between the k-points, spin-polarised): 12 min on 16 vCPUs (Intel Xeon).", "r²SCAN+rVV10 single point with independent-particle optics (88 atoms, 32 k-points, 1 k-point for the optics, 118 empty bands, spin-polarised): 8.0 min on 16 vCPUs (Intel Xeon).", "Together these used 5.9 vCPU-hours."]}}